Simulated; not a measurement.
{"formula": "CuOsCl6", "space_group": "C2/m", "property": "relaxed structure and formation energy", "method": {"name": "r²SCAN+U+rVV10 (U = 3 eV on Cu)", "program": "dft", "known_error": "On oxides, oxysalts and halides of mono- and divalent Cu in our tests, each left out of the fit of its elements' energies, it missed measured formation enthalpies by 0.02 eV per atom on average. Its competing phases and elements may have used any of our builds. Put on one zero, their energies agreed within 0.13 meV per atom in nine of ten, but about one magnetic run in fifty ended in another state."}, "notes": ["The values with spin–orbit coupling rest on a further run, with no atom moved and the spins started along c. All the others leave it out.", "The hull is built from a list of measured and predicted phases of these elements, in the same method. Most of those were relaxed by a learned potential and then loosely by DFT, which in a few left the potential's cell as it was.", "The energies of the metals with a U, and of O₂, F₂ and Cl₂, each have a shift that is fitted to measured formation enthalpies.", "A label such as Cl1 counts that element's sites, in the structure's order.", "The formation energy is relative to Cu's fitted energy, hcp Os and Cl₂'s fitted energy.", "Our list of phases has no other structure of this formula, so none was compared.", "Its gap is called direct or indirect in the zone of the magnetic cell, which is twice as large as the crystal's primitive cell and folds its bands.", "The magnetic orders were compared without spin–orbit coupling, which is strong on Os, and can change which is lowest.", "r²SCAN+U+rVV10 can choose the wrong magnetic order, or give one to a crystal that really has none."], "caution": "Some of these results are doubtful; see the notes after them.", "values": {"formation_energy_eV_per_atom": -0.636, "energy_above_hull_meV_per_atom": 14, "band_gap_eV": 0.24, "gap_is_direct": true, "least_direct_gap_eV": 0.24, "density_g_per_cm3": 4.25, "volume_Å3_per_atom": 22.8, "magnetic_order": "antiferromagnetic", "kind_of_order_is_decided_in_this_method": true, "net_moment_μB_per_formula_unit": 0.0, "formation_energy_with_spin_orbit_eV_per_atom": -0.642, "band_gap_with_spin_orbit_eV": 0.27, "dimensions_of_bonding": 1, "is_polar": false, "nearest_neighbours_Å": {"Os–Cl": 2.27, "Cu–Cl": 2.28}, "neighbours": {"Cu": "6 Cl (4 at 2.28 and 2 at 2.91 Å) [CuCl₆ octahedron, uneven bonds, angles 87 to 93°]", "Os": "6 Cl (2 at 2.27 and 4 at 2.37 Å) [OsCl₆ octahedron, angles 83 to 97°]", "Cl1": "1 Os at 2.27 Å and 1 Cu at 2.91 Å (Os–Cl–Cu 180°)", "Cl2": "1 Cu at 2.28 Å and 1 Os at 2.37 Å (Cu–Cl–Os 95°)"}, "shortest_distances_of_other_pairs_Å": {"Cu–Os": 3.42}, "lowest_mixture_of_other_formulas": [{"formula": "OsCl4", "space_group": "Cmmm", "share_of_atoms": 0.625, "formation_energy_eV_per_atom": -0.587, "structure_is_from": "the Materials Project"}, {"formula": "CuCl2", "space_group": "C2/m", "share_of_atoms": 0.375, "formation_energy_eV_per_atom": -0.754, "structure_is_from": "the Materials Project"}], "energy_above_that_mixture_meV_per_atom": 14}, "structure": {"cell": {"a": 6.203, "b": 10.283, "c": 6.85, "beta": 123.38}, "sites": [["Cu", "2a", 0, 0, 0], ["Os", "2c", 0, 0, 0.5], ["Cl", "4i", 0.4384, 0, 0.7202], ["Cl", "8j", -0.0023, 0.1526, 0.7571]], "relaxed_in": "r²SCAN+U+rVV10 (U = 3 eV on Cu)", "before_relaxation": {"source": "a calculated one from the Alexandria database", "space_group": "C2/m", "cell": {"a": 6.924, "b": 11.224, "c": 6.901, "beta": 119.97}, "sites": [["Cu", "2a", 0, 0, 0], ["Os", "2c", 0, 0, 0.5], ["Cl", "4i", 0.3806, 0, 0.6906], ["Cl", "8j", 0.0001, 0.1412, 0.7554]]}}, "notes_on_the_results": {"notes": ["DFT reaches this structure both by itself and after a learned potential has taken the relaxation's first steps. No distortion of lower symmetry was looked for, except any that an order of spins or orbitals brings, so the crystal may be unstable against one.", "Through its 6 Cl, Cu shares edges with 2 Os, and corners with 2 Os. Through its 6 Cl, Os shares edges with 2 Cu, and corners with 2 Cu.", "The strongest bonds, judged by their lengths, form chains, and the shortest contact between those is Cu–Cl at 2.91 Å.", "Occupations of the d shells' natural orbitals, out of 1 for each spin, with U = 3 eV on Cu: Cu, majority 1.00 × 3, 0.99 × 2 and minority 1.00 × 3, 0.99, 0.46.", "The electrons with a U may settle in several states, and this is the lowest that a search found in this cell.", "Spin–orbit coupling changes the gap by at most a third, and on average narrows the direct gaps by under a third of the least one, so the bands are taken not to be inverted by it.", "The crystal has moments on Os, which has no U, and in our tests on such compounds so narrow a gap in r²SCAN+U+rVV10 was typically a seventh of HSE06's."]}, "run_times": {"relaxation_and_ground_state": ["r²SCAN+U+rVV10 single point, 11 runs (8 atoms): from 9 s (4×4×4 k-mesh, light settings) to 21 s (45 k-points, spin-polarised) on 4 vCPUs (Intel Xeon), summing to 3.2 min.", "r²SCAN+U+rVV10 single point, 15 runs (spin-polarised): from 7 s (16 atoms, 18 k-points, light settings) to 19 s (16 atoms, 48 k-points, light settings) on 16 vCPUs, summing to 2.9 min.", "r²SCAN+U+rVV10 search for the lowest filling of the orbitals, 3 runs (spin-polarised, light settings): from 29 s (16 atoms, 8 k-points) to 41 s (8 atoms, 20 k-points) on 4 vCPUs (Intel Xeon), summing to 1.7 min.", "r²SCAN+U+rVV10 relaxation, 5 runs (spin-polarised): from 12 s (8 atoms, 63 k-points, 2 steps) to 36 s (8 atoms, 6×6×6 k-mesh, 8 steps) on 16 vCPUs (Intel Xeon), summing to 2.0 min.", "r²SCAN+U+rVV10 single point with band energies, 3 runs (16 atoms, spin-polarised): from 27 s (32 k-points, bands at 13 k-points) to 48 s (108 k-points, bands at 215 k-points) on 16 vCPUs (Intel Xeon), summing to 2.0 min.", "r²SCAN+U+rVV10+SOC single point with band energies, 2 runs (16 atoms, 32 k-points): 46 s (bands at 13 k-points) and 2.4 min (with a search for the band edges over many further k-points) on 16 vCPUs (Intel Xeon).", "Together these used 3.0 vCPU-hours."]}}